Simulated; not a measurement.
{"material": "amorphous La₅₁Ta₄₉ oxide", "nominal_atomic_percent": {"La": 17.06, "O": 66.56, "Ta": 16.39}, "how_its_cells_were_made": "The learned potential PET-MAD-S 1.6 cooled 6 melts of about 102 atoms (starting temperature 4000 to 4500 K) at 87 to 98 K/ps, with its pressure corrected to DFT's, to 45% of their starting temperature, and then to 300 K in a few ps. VASP, in r²SCAN+rVV10 without spin, then relaxed each glass's atoms and volume at 0 K. Springs kept the hot anions from pairing. So fast a quench leaves more disorder than a real glass has, and the composition may really crystallise or unmix.", "cell": "Number 4 of 6. One cell's values scatter about the glass's.", "atoms_in_the_cell": {"La": 17, "O": 68, "Ta": 17}, "structure": {"method": "A learned potential's quench, last relaxed in r²SCAN+rVV10 by our DFT code.", "cubic_cell_side_angstrom": 11.408, "positions_angstrom": {"La": [[5.85, 2.75, 5.94], [6.75, 1.88, 2.22], [6.08, 10.95, 7.63], [9.29, 9.21, 6.94], [1.18, 3.15, 5.56], [5.27, 2.38, 9.96], [6.27, 8.27, 10.16], [2.91, 5.97, 11.06], [9.06, 9.91, 2.12], [7.93, 5.06, 8.09], [4.98, 7.8, 2.24], [3.84, 5.06, 7.67], [9.75, 2.36, 0.22], [0.27, 6.7, 7.88], [2.44, 8.35, 4.9], [9.75, 6.93, 10.96], [0.47, 10.2, 9.98]], "O": [[4.31, 6.95, 9.05], [9.92, 0.3, 10.0], [10.65, 8.68, 8.79], [11.28, 3.04, 7.72], [6.28, 5.56, 2.21], [4.33, 9.53, 3.78], [4.44, 1.18, 7.6], [5.26, 3.44, 3.56], [7.52, 2.35, 4.41], [2.46, 7.41, 7.05], [4.67, 8.49, 6.42], [8.38, 9.27, 11.17], [11.09, 3.71, 10.44], [1.71, 5.11, 9.03], [6.92, 10.89, 2.96], [8.52, 5.57, 1.13], [3.23, 4.69, 1.73], [3.53, 4.08, 5.54], [4.92, 4.54, 10.74], [2.3, 3.3, 3.46], [0.71, 5.57, 5.84], [0.4, 2.82, 1.5], [0.61, 9.65, 5.85], [4.95, 1.32, 0.81], [5.35, 0.48, 5.18], [9.85, 10.51, 4.47], [5.22, 6.84, 0.23], [7.5, 8.07, 1.94], [8.82, 2.77, 8.96], [1.59, 0.89, 6.45], [7.02, 9.58, 5.69], [11.01, 8.75, 0.72], [10.02, 7.09, 5.95], [0.9, 0.63, 3.89], [6.7, 0.52, 9.79], [9.84, 5.91, 8.98], [0.47, 6.24, 0.64], [2.4, 10.3, 8.14], [9.09, 2.73, 2.47], [7.88, 9.91, 8.71], [3.65, 0.46, 10.01], [2.67, 2.9, 8.05], [1.2, 1.23, 9.36], [10.97, 4.2, 4.07], [7.43, 7.49, 7.43], [1.98, 8.13, 9.72], [8.74, 5.21, 4.19], [8.78, 3.62, 6.37], [1.12, 9.49, 2.9], [4.82, 9.51, 8.97], [7.37, 6.09, 10.26], [10.3, 0.19, 7.11], [6.8, 7.32, 4.24], [4.91, 9.78, 0.5], [7.08, 3.34, 0.25], [2.37, 3.27, 10.99], [2.02, 10.49, 0.51], [7.69, 1.21, 6.99], [10.89, 0.08, 1.37], [10.33, 1.91, 5.25], [8.19, 0.42, 0.72], [2.63, 1.07, 1.74], [3.86, 6.45, 3.96], [2.6, 7.69, 1.41], [9.88, 7.21, 2.97], [0.87, 6.93, 3.62], [5.8, 5.65, 6.29], [5.81, 3.73, 8.1]], "Ta": [[3.28, 8.48, 8.43], [8.04, 6.45, 2.76], [3.8, 4.55, 3.67], [1.01, 3.26, 9.28], [6.46, 5.17, 0.27], [10.76, 6.07, 4.54], [11.26, 11.3, 5.4], [9.21, 3.2, 4.28], [9.36, 2.02, 7.36], [2.6, 0.85, 8.03], [0.79, 7.67, 1.79], [6.19, 7.43, 6.03], [5.9, 10.37, 4.38], [2.16, 2.96, 1.47], [1.09, 11.22, 2.17], [8.25, 11.0, 10.35], [3.83, 11.28, 0.33]]}}, "density": {"method": "The volume that VASP's r²SCAN+rVV10 gave after the learned potential's quench.", "known_error": "It was 4% from the measured density (root mean square) in 45 oxide glasses and dense films.", "g_per_cm3": 7.3}, "thermal_conductivity": {"method": "Calculated by the harmonic theory of Allen and Feldman, in r²SCAN+rVV10 without spin, by our plane-wave PAW DFT code. That relaxed the cell's atoms again at its volume, to 0.003 eV/Å, and found its force constants by perturbation theory, at 500 eV and Γ. They were interpolated to 4×4×4 wavevectors, with the long-ranged forces of the Born charges. A mode's diffusivity sums its couplings to the others by the heat flux, and we gave that sum's delta function a Gaussian's standard deviation of 0.94 meV, which is four spacings of the lower half of the modes. The modes have Bose–Einstein statistics, and the structure is frozen at every temperature. Anharmonicity, the long free paths of sound waves, any electrons' heat and a film's interfaces are left out.", "known_error": "It usually reads low, and it failed its check on films. For about 55 bulk oxide glasses at room temperature, it gave a median 0.8 of the measured value, and 0.65 to 1.1 for eight in ten. About a quarter of those were measured as diffusivities, which we multiplied by our own heat capacities. For 19 oxide and nitride films the median was 0.8 too, but that range was 0.5 to 1.6, and it predicted the changes between one laboratory's films no better than assuming none. In–Zn and In–Ga–Zn oxides read 0.45 to 0.75, and no oxide of Hf or Zr could be checked. Other temperatures are nearly unchecked, and the cold values can be much lower still, as Si₃N₄'s was at 100 K.", "at_300_k_w_per_m_k": 0.697, "along_x_y_and_z_at_300_k_w_per_m_k": [0.696, 0.67, 0.724], "by_temperature_w_per_m_k": {"100 K": 0.394, "150 K": 0.511, "200 K": 0.594, "250 K": 0.654, "300 K": 0.697, "400 K": 0.75, "500 K": 0.78, "600 K": 0.798}}, "dielectric_response": {"method": "Perturbation theory in r²SCAN+rVV10 by our DFT code, on a shifted 2×2×2 mesh, with the ions' part from the harmonic modes at Γ. One soft mode can dominate that part in a cell.", "known_error": "These weren't themselves checked against measurements. In 356 oxide cells both constants were a median 2% above those of a method in VASP, whose static constant erred by about 25% against measured oxides. That one was 1.6 to 1.8 times too high for five of nine films with much La or Zr, and only 0.4 to 0.6 of the four highest measured constants, those of Nb₂O₅, SrTa₂O₆, LaLuO₃ and a bismuth borate.", "electronic_dielectric_constant": 4.21, "static_dielectric_constant": 20.7, "mean_born_charges_e": {"La": 4.37, "O": -2.44, "Ta": 5.37}}, "run_times": ["r²SCAN+rVV10 relaxation, perturbation theory with a field and Allen–Feldman sums in our DFT code (102 atoms): 796 s on 16 vCPUs (AMD EPYC)."]}